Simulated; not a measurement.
{"material": "amorphous Si₈₀La₂₀ oxide", "family": "silicate, aluminate and oxynitride glasses", "design": {"Al": 0, "Mg": 0, "Sr": 0, "La": 20, "Y": 0, "Sc": 0, "Ta": 0, "Ti": 0, "nitrogen": 0}, "nominal_atomic_percent": {"Si": 27.59, "La": 6.9, "O": 65.52}, "method": "A learned potential (a NEP fitted to r²SCAN) cooled 16 melts of about 400 atoms from 4000 K at 7 K/ps in LAMMPS. Anions were kept from pairing in the melts, and any percentage of N in the name is of the anions. The densities and neighbours are the potential's, at 300 K, over the 16 that stayed amorphous. The mean coordination counts the anions around a cation, which lie within 3.2 Å of La and 2.1 Å of Si. The neighbours are counted in the same way. The rest are means over small cells, which the potential quenched faster. r²SCAN in the DFT code relaxed the atoms without spin, in a cell whose volume the potential had set, and HSE06 was run on the result. A gap lies between a cell's highest filled and lowest empty levels at Γ, so tail and defect states count. The formation energy is from the elements' crystals and O₂ and N₂ molecules, with no correction. The quench is many orders of magnitude faster than any real melt's, and the glass has no hydrogen or pores, so a deposited film may be denser or lighter. This composition may crystallise or unmix when it is really melted.", "check_against_measurements": {"summary": "This method's density was compared with 56 measurements on bulk silicate, aluminate and oxynitride glasses, of which 23 were new after the potential's last refit. It was 4% low on average and 11% low at worst, in the only glass with Ta, and a change between two glasses was off by 3.7% (root mean square). Only one glass had Ti, and every one with nitrogen also had Mg, Sr, Sc, Y or La. The number density is the same quantity over the known mean mass, so it has the same errors. No deposited film was compared, and nor was any gap, formation energy or coordination number.", "properties": {"density": {"bar": "met", "least_change_taken_as_resolved": "8%"}, "number density": {"bar": "met", "least_change_taken_as_resolved": "8%"}}}, "density_g_per_cm3": {"mean": 3.035, "standard_error": 0.011}, "atoms_per_nm3": {"mean": 65.717, "standard_error": 0.22}, "mean_coordination": {"mean": 4.521, "standard_error": 0.012}, "formation_energy_ev_per_atom": {"mean": -3.072, "standard_error": 0.008}, "r2scan_gap_ev": {"mean": 4.485, "standard_error": 0.149}, "hse06_gap_ev": {"mean": 5.698, "standard_error": 0.133}, "each_glass_density_g_per_cm3": [3.043, 2.937, 3.012, 3.023, 3.024, 3.079, 3.061, 3.114, 3.041, 3.083, 3.063, 2.99, 3.027, 2.998, 3.076, 2.99], "neighbours": {"La": {"O": {"number": 6.595, "distance_angstrom": 2.561}}, "Si": {"O": {"number": 4.002, "distance_angstrom": 1.628}}}, "small_cells": {"asked": 6, "relaxed": 6, "with_hse06": 6, "whose_relaxation_ended_early": 0, "with_crystalline_order": 0}, "run_times": ["a learned potential's quench at 7 K/ps in LAMMPS, 4 melts to a run, 4 runs (400 to 403 atoms): 2,944 to 3,125 s each on 4 vCPUs (AMD EPYC, Intel Xeon).", "a learned potential's quench of 6 small cells in LAMMPS (81 atoms): 172 s on 4 vCPUs (AMD EPYC).", "r²SCAN relaxation, 6 runs (79 to 81 atoms): 51 to 128 s each on 16 vCPUs (Intel Xeon).", "r²SCAN single point, 6 runs (79 to 81 atoms): 8 to 15 s each on 16 vCPUs (Intel Xeon).", "HSE06 single point, 6 runs (79 to 81 atoms): 19 to 40 s each on 16 vCPUs (Intel Xeon)."]}